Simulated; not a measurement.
{"formula": "K2NaNbOF5", "space_group": "I4mm", "property": "refractive index and optical absorption", "method": {"name": "r²SCAN by independent particles, moved to HSE06's gap, without excitons, local fields, phonons or spin–orbit coupling", "program": "dft", "known_error": "We have no test on magnets, and in our tests on 54 other crystals with direct gaps over 1.2 eV, it missed the refractive index measured below the gap by 3% on average."}, "notes": ["In a magnet one shift for all transitions is crude, and those within an ion's own shell, which colour many such crystals, are missing.", "The onsets share the error of HSE06's gap. In our one test on a magnet of a 4d or 5d metal HSE06's gap was about 2 eV wider than the measured one, and in 44 magnetic insulators of 3d metals it missed by 0.7 eV on average.", "The remaining notes are on the crystal's structure and ground state.", "r²SCAN can choose the wrong magnetic order, or give one to a crystal that really has none."], "caution": "Some of these results are doubtful; see the notes after them.", "values": {"refractive_index_at_long_wavelengths": 1.51, "electronic_permittivity": 2.28, "refractive_index_at_589_nm": 1.52, "refractive_index_at_589_nm_by_polarisation": {"across c": 1.48, "along c": 1.6}, "birefringence_at_long_wavelengths": 0.11, "birefringence_at_589_nm": 0.117, "abbe_number": 63, "onset_of_direct_absorption_at_1_per_μm_eV": 3.72, "onset_above_band_gap_eV": 0.44, "onset_of_direct_absorption_at_10_per_μm_eV": 7.79, "direct_absorption_at_589_nm_per_μm": 0, "efficiency_of_an_ideal_solar_cell_0.5_μm_thick_by_direct_absorption_percent": 0.4}, "structure": {"cell": {"a": 6.029, "c": 8.452}, "sites": [["K", "4b", 0, 0.5, 0], ["Na", "2a", 0, 0, 0.2384], ["Nb", "2a", 0, 0, 0.7566], ["O", "2a", 0, 0, 0.9666], ["F", "2a", 0, 0, 0.5042], ["F", "8c", 0.2401, 0.2401, 0.7266]], "relaxed_in": "r²SCAN", "starting_structure": "a calculated one from the Alexandria database"}, "ground_state": {"method": "r²SCAN", "program": "dft", "energy_above_hull_meV_per_atom": 30, "magnetic_order": "antiferromagnetic", "kind_of_order_is_decided_in_this_method": false}, "notes_on_the_results": {"notes": ["Every transition is moved up by 1.47 eV, which makes the least direct gap 3.29 eV, as in HSE06. The band gap in HSE06 is 3.27 eV, and without phonons nothing is absorbed between the two.", "The transition across r²SCAN's least direct gap is forbidden or nearly so: its Kane energy 2|p|²/m is under 0.01 eV. No transition at that point up to 3.0 eV higher has a mean Kane energy of 1 eV.", "Direct absorption that is under 1 per μm, but can still matter in a thick piece, begins at the least direct gap of 3.29 eV.", "Some polarisation reaches 1 per μm at 3.34 eV, but from 3.79 to 6.67 eV none does, and only at 7.74 eV do they all. By axis, it is first reached at 3.71 eV across c and 7.73 eV along c. In between, the strongest absorption falls back to 0.00 per μm, at 3.57 eV.", "Up to 10 eV, the mean ε₂, smoothed by 0.1 eV, has peaks of 2.5 at 8.0 eV, 2.2 at 8.5 eV and 1.1 at 9.0 eV.", "A weaker band lies below the main absorption, and the onset at 1 per μm may be either's.", "The remaining notes are on the crystal's structure and ground state.", "The magnetic order is undecided, since the lowest states are too close to rank with confidence.", "The gap depends on the order: in r²SCAN and on the same k-points, another state, with a net moment of 1.0 μB per formula unit, has a gap that is 0.06 eV narrower.", "Without a U, the gap in r²SCAN of a compound with moments on an open d shell can be several times too narrow."]}, "run_times": {"this_property": ["HSE06 single point (20 atoms, 32 k-points, spin-polarised): 56 s on 16 vCPUs (Intel Xeon).", "r²SCAN single point with independent-particle optics (20 atoms, 108 k-points, 155 bands, k·p interpolation between the k-points, spin-polarised): 66 s on 16 vCPUs (Intel Xeon).", "r²SCAN single point with independent-particle optics (20 atoms, 108 k-points, 1 k-point for the optics, 40 empty bands, spin-polarised): 70 s on 16 vCPUs (Intel Xeon).", "Together these used 51 vCPU-minutes."]}}